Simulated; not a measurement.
{"material": "amorphous Si₇₃Ca₂₇ oxide", "nominal_atomic_percent": {"Ca": 9.89, "O": 63.37, "Si": 26.74}, "how_its_cells_were_made": "The learned potential PET-MAD-S 1.6 cooled 6 melts of about 101 atoms (starting temperature 3500 to 4300 K) at 77 to 95 K/ps, with its pressure corrected to DFT's, to 45% of their starting temperature, and then to 300 K in a few ps. VASP, in r²SCAN+rVV10 without spin, then relaxed each glass's atoms and volume at 0 K. Springs kept the hot anions from pairing. So fast a quench leaves more disorder than a real glass has, and the composition may really crystallise or unmix.", "cell": "Number 3 of 6. One cell's values scatter about the glass's.", "atoms_in_the_cell": {"Ca": 10, "O": 64, "Si": 27}, "structure": {"method": "A learned potential's quench, last relaxed in r²SCAN+rVV10 by our DFT code.", "cubic_cell_side_angstrom": 11.197, "positions_angstrom": {"Ca": [[7.77, 8.36, 0.8], [6.22, 11.09, 7.51], [8.3, 4.19, 5.6], [2.66, 8.85, 7.68], [3.42, 0.69, 5.33], [2.0, 10.04, 3.0], [6.09, 5.13, 2.48], [10.99, 7.77, 0.09], [0.01, 4.44, 0.96], [8.48, 5.07, 10.24]], "O": [[8.66, 1.16, 9.67], [6.15, 4.23, 6.52], [2.4, 4.94, 6.38], [1.48, 6.16, 0.65], [2.49, 7.78, 10.08], [2.91, 9.61, 5.35], [0.66, 7.09, 7.89], [4.03, 5.72, 10.96], [9.28, 7.58, 7.49], [3.1, 10.27, 10.03], [5.6, 4.79, 8.95], [9.14, 10.56, 3.77], [5.13, 0.87, 9.64], [9.84, 9.54, 1.47], [1.07, 2.99, 2.11], [7.32, 6.65, 9.07], [9.04, 0.76, 1.01], [3.97, 10.96, 7.63], [11.09, 1.66, 8.87], [1.41, 2.43, 6.83], [1.42, 9.3, 0.75], [6.92, 2.05, 0.08], [10.4, 0.43, 5.75], [5.93, 0.75, 5.57], [7.13, 8.95, 7.86], [6.59, 0.95, 2.94], [2.55, 1.46, 9.08], [8.17, 4.65, 7.81], [1.64, 0.94, 3.92], [8.86, 8.54, 10.02], [4.8, 0.87, 1.0], [11.19, 9.08, 6.43], [1.17, 11.12, 7.42], [8.9, 7.93, 3.24], [10.37, 1.83, 3.51], [0.16, 8.97, 3.6], [3.95, 2.74, 5.83], [9.12, 6.44, 1.14], [8.09, 5.39, 3.53], [3.53, 7.19, 5.73], [4.4, 5.02, 4.55], [8.26, 1.7, 4.87], [10.77, 6.65, 5.5], [4.24, 8.28, 3.43], [6.02, 9.81, 1.91], [0.15, 4.51, 7.71], [3.97, 8.73, 0.87], [6.05, 7.26, 1.8], [10.63, 5.85, 9.93], [10.64, 5.75, 3.06], [6.33, 6.6, 6.8], [4.62, 8.19, 8.22], [5.5, 8.88, 5.79], [0.21, 4.19, 5.13], [1.98, 5.35, 9.37], [0.38, 0.39, 1.77], [9.84, 10.66, 8.05], [9.34, 3.25, 0.09], [6.17, 3.14, 4.28], [10.7, 10.85, 10.53], [4.14, 11.03, 3.29], [1.87, 5.99, 4.09], [6.49, 4.88, 0.29], [4.6, 3.18, 10.81]], "Si": [[9.56, 0.8, 4.41], [8.52, 1.9, 11.17], [0.7, 1.66, 2.86], [3.68, 0.28, 9.11], [1.09, 3.98, 6.5], [5.34, 0.09, 2.33], [0.31, 5.68, 4.41], [3.08, 5.76, 5.16], [2.53, 6.2, 10.65], [6.67, 1.55, 4.43], [2.73, 9.07, 11.08], [5.05, 8.47, 2.04], [5.37, 1.78, 11.0], [5.08, 3.73, 5.43], [10.36, 11.02, 0.92], [4.08, 8.59, 5.02], [5.82, 8.07, 7.22], [1.29, 1.44, 8.09], [10.92, 10.6, 6.83], [6.69, 5.33, 7.83], [8.2, 7.95, 8.68], [10.72, 7.58, 6.81], [10.05, 0.48, 9.3], [9.9, 9.24, 3.15], [9.11, 6.35, 2.76], [5.23, 4.69, 10.52], [0.51, 5.67, 8.78]]}}, "density": {"method": "The volume that VASP's r²SCAN+rVV10 gave after the learned potential's quench.", "known_error": "It was 4% from the measured density (root mean square) in 45 oxide glasses and dense films.", "g_per_cm3": 2.58}, "thermal_conductivity": {"method": "Calculated by the harmonic theory of Allen and Feldman, in r²SCAN+rVV10 without spin, by our plane-wave PAW DFT code. That relaxed the cell's atoms again at its volume, to 0.003 eV/Å, and found its force constants by perturbation theory, at 500 eV and Γ. They were interpolated to 4×4×4 wavevectors, with the long-ranged forces of the Born charges. A mode's diffusivity sums its couplings to the others by the heat flux, and we gave that sum's delta function a Gaussian's standard deviation of 1.4 meV, which is four spacings of the lower half of the modes. The modes have Bose–Einstein statistics, and the structure is frozen at every temperature. Anharmonicity, the long free paths of sound waves, any electrons' heat and a film's interfaces are left out.", "known_error": "It usually reads low, and it failed its check on films. For about 55 bulk oxide glasses at room temperature, it gave a median 0.8 of the measured value, and 0.65 to 1.1 for eight in ten. About a quarter of those were measured as diffusivities, which we multiplied by our own heat capacities. For 19 oxide and nitride films the median was 0.8 too, but that range was 0.5 to 1.6, and it predicted the changes between one laboratory's films no better than assuming none. In–Zn and In–Ga–Zn oxides read 0.45 to 0.75, and no oxide of Hf or Zr could be checked. Other temperatures are nearly unchecked, and the cold values can be much lower still, as Si₃N₄'s was at 100 K.", "at_300_k_w_per_m_k": 0.823, "along_x_y_and_z_at_300_k_w_per_m_k": [0.787, 0.89, 0.791], "by_temperature_w_per_m_k": {"100 K": 0.429, "150 K": 0.586, "200 K": 0.691, "250 K": 0.766, "300 K": 0.823, "400 K": 0.9, "500 K": 0.949, "600 K": 0.981}}, "dielectric_response": {"method": "Perturbation theory in r²SCAN+rVV10 by our DFT code, on a shifted 2×2×2 mesh, with the ions' part from the harmonic modes at Γ. One soft mode can dominate that part in a cell.", "known_error": "These weren't themselves checked against measurements. In 356 oxide cells both constants were a median 2% above those of a method in VASP, whose static constant erred by about 25% against measured oxides. That one was 1.6 to 1.8 times too high for five of nine films with much La or Zr, and only 0.4 to 0.6 of the four highest measured constants, those of Nb₂O₅, SrTa₂O₆, LaLuO₃ and a bismuth borate.", "electronic_dielectric_constant": 2.45, "static_dielectric_constant": 6.6, "mean_born_charges_e": {"Ca": 2.35, "O": -1.7, "Si": 3.15}}, "run_times": ["r²SCAN+rVV10 relaxation, perturbation theory with a field and Allen–Feldman sums in our DFT code (101 atoms): 475 s on 16 vCPUs (AMD EPYC)."]}